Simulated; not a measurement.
{"formula": "Ba2Pt4AgAs3", "space_group": "P-4m2", "property": "plasma frequency and Fermi velocity", "method": {"name": "r²SCAN", "program": "The DFT code and BoltzTraP2 26.3.1", "known_error": "In our tests on 28 metals, its plasma frequencies missed the measured ones by 13% in the median and were mostly too high, most of all in the magnets Fe and FeSn, at 1.7 and 2.6 times the measured."}, "notes": ["BoltzTraP2 interpolated the bands from 105 irreducible k-points. The sums over the Fermi surface are at 300 K, without spin–orbit coupling. The plasma frequency is Drude's, unscreened. All electrons are taken to have one mean free path λ, which isn't calculated. Correlations that make electrons heavier are left out."], "structure": {"cell": {"a": 4.572, "c": 10.171}, "sites": [["Ba", "2g", 0, 0.5, 0.2526], ["Pt", "1a", 0, 0, 0], ["Pt", "1b", 0.5, 0.5, 0], ["Pt", "2g", 0, 0.5, 0.6341], ["Ag", "1c", 0.5, 0.5, 0.5], ["As", "1d", 0, 0, 0.5], ["As", "2g", 0, 0.5, 0.8795]], "relaxed_in": "r²SCAN", "starting_structure": "a calculated one from the Alexandria database"}, "values": {"plasma_frequency_eV": 3.94, "rms_fermi_velocity_1e5_m_per_s": 5.36, "resistivity_times_mean_free_path_1e-16_ohm_m2": 17.4, "lowest_plasma_frequency_eV": 3.13, "highest_plasma_frequency_eV": 4.29, "resistivity_times_mean_free_path_along_best_axis_1e-16_ohm_m2": 14.6, "resistivity_times_mean_free_path_along_worst_axis_1e-16_ohm_m2": 28.1}, "ground_state": {"method": "r²SCAN", "program": "dft", "energy_above_hull_meV_per_atom": 100, "magnetic_order": "none"}, "notes_on_the_results": {"notes": ["The plasma frequency is 4.29 eV in the ab plane and 3.13 along c, with a root mean square of 3.94. On their own k-mesh, these sums have 0.44 states per eV and atom at the Fermi level.", "The resistivity times λ is 14.6 × 10⁻¹⁶ Ω m² in the ab plane and 28.1 along c, with a harmonic mean of 17.4."]}, "run_times": {"this_property": ["r²SCAN single point with band energies (10 atoms, 216 k-points, bands at 50 k-points): 31 s on 4 vCPUs (AMD EPYC).", "r²SCAN single point with band energies, 2 runs (10 atoms, 216 k-points): 12 s (bands at 105 k-points) and 35 s (bands at 320 k-points) on 16 vCPUs (AMD EPYC).", "BoltzTraP2, band interpolation and Boltzmann transport, 2 runs (10 atoms, 6 bands): 4 s (50 irreducible k-points) and 4 s (105 irreducible k-points) on 4 vCPUs (AMD EPYC).", "Together these used 15 vCPU-minutes."]}}